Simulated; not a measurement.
{"film": "amorphous In–Ga–Zn oxide (In:Ga:Zn = 4:1:1)", "defect": "an oxygen vacancy", "method": "Plane-wave PAW DFT in VASP 6.6.1, with the potentials In_d, Ga_d_GW, Zn, O and H, at 450 eV, in a periodic amorphous cell of about 72 metal atoms, made self-consistent at the one k-point (¼, ¼, ¼). Each run begins with a rough one in PBEsol, which in a charged cell gives a BRMIX warning, as it starts from neutral atoms. Every run is a single point at a structure that r²SCAN relaxed in our DFT code, in a cell that a learned potential had quenched. A defect's structure is a minimum from a search about one site. It needn't be the lowest there, nor its charge the stable one. The cell has one defect for about 100 O, and a uniform background cancels any charge. Its O are matched to the perfect film's by the least movement, which also names any vacant site, and a distance from the defect is from the nearest of that site and its H. The O K edge is the absorption of X-rays by one O's 1s electron, in the dipole approximation, as the mean of three polarisations. The cell is made self-consistent, without spin, with a whole 1s electron or half of one taken from that O and from the cell, in the meta-GGA r²SCAN or LAK. With that density held, the empty levels are found at four special k-points. A line's energy is its level, plus the cost in total energy of the whole hole in the same functional, plus one constant for each method, which puts crystalline ZnO's highest peak at 537.6 eV, the median of seven published spectra, which span 1.1 eV. Lines are Gaussians, 1 eV wide at half height, and there are no vibrations or excitations of a second electron. Everything is for 528 to 548 eV. The edge is where the cross-section first reaches 0.25 Mb, the mean energy is weighted by it, and a peak is a maximum that stands out by 3% of the highest. An initial-state shift is the depth of r²SCAN's 1s level with no hole, less the mean in the perfect cell. For that, the levels of the half of the atoms that lie furthest from the defect are aligned with the perfect cell's. The O is the hydroxyl's, or at a vacancy the one within 4 Å whose level the vacancy changes most, up or down. It's compared with the O at the same site of the perfect film. A film's spectrum would be the mean over all its O. The initial-state shifts aren't corrected for the charged defect's periodic images or background. In, Ga and Zn count as bonded to O within 2.65, 2.35 and 2.5 Å, and to H within 2.45, 2.2 and 2.25, and H to O within 1.3.", "film's_making": "The film is modelled by 7 cubic, periodic and stoichiometric cells of 174 atoms, with no surface and no hydrogen of their own. A learned potential cooled each from a melt, at 10 K/ps from 1,900 to 700 K, at no pressure. 1 more of this film's cells was dropped for beginning to crystallise. r²SCAN relaxed the cells to zero pressure, though a cube keeps a shear stress of about 1 GPa, and aged them: it put a vacancy (neutral, and +2) or a proton at each O, or a hydride beside each metal atom, relaxed, undid that and relaxed again, and kept any form that was over 0.04 eV lower with no O–O or metal–metal bond. A wider search can still find lower ones. A sputtered or ALD film isn't made so, and its structure may differ.", "known_errors": "At three sites in r²SCAN with a whole hole, a 3×3×3 mesh in place of the four k-points changed the cross-section by 1% on average, and moved the edge and peaks by at most 0.1 eV, though a faint peak can come or go. No larger cell was tried, and no second code has repeated a spectrum.", "lab_check": "Six measured peaks of crystalline β-Ga₂O₃, In₂O₃ and Mg(OH)₂ were compared with our nearest ones. On the scale that we had fixed beforehand, from the highest peaks of ZnO and MgO, r²SCAN's with a whole hole were 1.0 eV off on average, or 30% of the peaks' spacing, which misses our bar of 15%. That matched different peaks of MgO, so after seeing the spectra we set the scale here on ZnO alone. On it the miss is 0.5 eV (15%) with a whole hole in either functional, which is no fresh test. Half a hole does as well on the oxides, but gives no separate first peak in the hydroxide. The heights weren't checked, and we found no measured spectrum of a film like these or of a defect.", "series": "O K edges: oxygen vacancies in amorphous In–Ga–Zn oxide (In:Ga:Zn = 4:1:1)", "cell": {"name": "cell 6, site 143", "atoms_with_no_defect": "In48 Ga12 Zn12 O102", "side_Å": 13.17, "film's_density_g/cm³": 6.37}, "charge": "+2", "metals_about_the_vacant_site_in_the_perfect_film": "In3Zn2", "atoms_within_4_Å_of_the_defect_or_described_below,_by_their_numbers_in_this_cell,_xyz_in_Å": "the vacant site: 0.00 0.00 0.00; In 44: 0.40 1.94 1.15; Zn 65: 2.17 -0.16 -1.15; Zn 69: -0.63 -2.13 -1.17; In 30: 1.07 -1.60 1.61; In 1: -1.77 1.04 -1.52; O 147: 1.86 1.72 -0.41; O 78: 1.27 0.38 2.22; O 77: 0.88 -1.38 -2.14; O 132: -0.85 2.64 -0.45; O 143: -1.94 -0.95 -1.99; O 72: -0.15 -2.89 0.52; O 107: 2.71 -1.52 0.19; O 155: -0.05 1.25 -2.94; O 161: -0.88 -1.32 2.89; O 90: -1.18 1.95 2.55; O 94: -3.23 1.37 -0.05; In 11: 0.83 2.90 -1.90; In 33: -0.49 -0.74 -3.73; Ga 59: -2.89 1.94 1.77", "about_this_form": ["The film doesn't go back once this defect is undone, so its changes include a lasting rearrangement."], "O": "atom 147", "is": "the most changed O within 4 Å", "neighbours_(and_how_many_O_each_metal_has)": "Zn at 2.05 Å (4 O), In at 2.15 Å (5 O), In at 2.16 Å (6 O), In at 2.41 Å (6 O)", "from_the_defect_Å": 2.56, "in_the_perfect_film": "In at 2.15 Å (6 O), In at 2.18 Å (6 O), Zn at 2.20 Å (5 O), In at 2.24 Å (6 O)", "moved_from_there_Å": 0.32, "initial-state_shift_in_r²SCAN_eV": 0.31, "of_which_the_change_from_the_perfect_film_eV": 0.52, "absorption_in_the_perfect_film": {"cross-section_in_Mb_at_every_0.5_eV_from_528_eV": {"r²SCAN, whole hole": "0.00 0.00 0.00 0.00 0.01 0.03 0.07 0.14 0.27 0.46 0.76 1.19 1.41 1.22 0.99 0.69 0.50 0.55 0.70 0.79 0.83 0.78 0.73 0.66 0.55 0.45 0.40 0.35 0.32 0.31 0.28 0.25 0.25 0.26 0.27 0.27 0.26 0.25 0.25 0.26 0.26", "r²SCAN, half a hole": "0.00 0.00 0.00 0.01 0.03 0.06 0.11 0.18 0.28 0.44 0.71 1.12 1.38 1.37 1.18 0.80 0.63 0.72 0.85 0.98 1.03 1.01 0.99 0.90 0.76 0.65 0.55 0.46 0.43 0.38 0.33 0.31 0.32 0.33 0.32 0.31 0.30 0.29 0.28 0.28 0.27", "LAK, whole hole": "0.00 0.00 0.00 0.00 0.01 0.03 0.07 0.14 0.25 0.43 0.72 1.14 1.41 1.25 1.00 0.68 0.49 0.54 0.65 0.73 0.78 0.73 0.69 0.65 0.55 0.44 0.39 0.35 0.31 0.30 0.28 0.26 0.25 0.26 0.27 0.27 0.26 0.25 0.25 0.25 0.25"}, "peaks_in_eV_(and_Mb)": {"r²SCAN, whole hole": "533.9 (1.41), 538.0 (0.83)", "r²SCAN, half a hole": "534.2 (1.40), 537.9 (1.03)", "LAK, whole hole": "534.0 (1.41), 538.0 (0.78)"}, "edge_eV": {"r²SCAN, whole hole": 531.95, "r²SCAN, half a hole": 531.88, "LAK, whole hole": 531.99}, "mean_energy_eV": {"r²SCAN, whole hole": 537.85, "r²SCAN, half a hole": 538.06, "LAK, whole hole": 537.86}}, "absorption_with_the_defect": {"cross-section_in_Mb_at_every_0.5_eV_from_528_eV": {"r²SCAN, whole hole": "0.00 0.00 0.00 0.00 0.03 0.08 0.15 0.26 0.42 0.55 0.68 0.91 1.24 1.34 1.06 0.73 0.51 0.47 0.58 0.72 0.79 0.77 0.69 0.63 0.56 0.45 0.35 0.32 0.28 0.27 0.27 0.24 0.22 0.23 0.27 0.31 0.31 0.31 0.31 0.31 0.34", "r²SCAN, half a hole": "0.00 0.00 0.00 0.02 0.07 0.14 0.22 0.33 0.41 0.49 0.62 0.89 1.24 1.46 1.31 0.89 0.63 0.67 0.78 0.88 0.96 0.94 0.92 0.87 0.73 0.58 0.49 0.40 0.36 0.35 0.31 0.28 0.27 0.30 0.34 0.35 0.35 0.33 0.32 0.34 0.38", "LAK, whole hole": "0.00 0.00 0.00 0.01 0.04 0.10 0.15 0.26 0.40 0.51 0.65 0.91 1.23 1.31 1.06 0.74 0.51 0.45 0.55 0.67 0.75 0.75 0.67 0.60 0.53 0.43 0.34 0.31 0.28 0.27 0.27 0.25 0.23 0.23 0.26 0.30 0.30 0.31 0.31 0.31 0.34"}, "peaks_in_eV_(and_Mb)": {"r²SCAN, whole hole": "534.3 (1.35), 538.2 (0.79)", "r²SCAN, half a hole": "534.6 (1.47), 538.1 (0.97)", "LAK, whole hole": "534.3 (1.33), 538.2 (0.76)"}, "edge_eV": {"r²SCAN, whole hole": 531.46, "r²SCAN, half a hole": 531.13, "LAK, whole hole": 531.48}, "mean_energy_eV": {"r²SCAN, whole hole": 537.85, "r²SCAN, half a hole": 537.98, "LAK, whole hole": 537.84}}, "change_from_the_perfect_film_eV": {"edge": {"r²SCAN, whole hole": -0.48, "r²SCAN, half a hole": -0.75, "LAK, whole hole": -0.52}, "mean energy": {"r²SCAN, whole hole": 0.0, "r²SCAN, half a hole": -0.08, "LAK, whole hole": -0.02}}, "run_times": ["r²SCAN ground state, with core levels and field gradients, in VASP, 2 runs (173 to 174 atoms): 624 to 996 s each on 16 vCPUs (AMD EPYC, Intel Xeon).", "r²SCAN single point with a core hole, and its absorption at that density, in VASP, 2 runs (173 to 174 atoms): 1,991 to 2,601 s each on 16 vCPUs (AMD EPYC).", "r²SCAN single point with half a core hole, and its absorption at that density, in VASP, 2 runs (173 to 174 atoms): 2,267 to 2,616 s each on 16 vCPUs (AMD EPYC).", "LAK single point with a core hole, and its absorption at that density, in VASP, 2 runs (173 to 174 atoms): 2,429 to 3,931 s each on 16 vCPUs (AMD EPYC, Intel Xeon).", "LAK ground state, with core levels and field gradients, in VASP, 2 runs (173 to 174 atoms): 701 to 721 s each on 16 vCPUs (Intel Xeon)."]}